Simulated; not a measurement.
{"formula": "TlPbIn2Br6", "space_group": "R3", "property": "band gap", "method": {"name": "HSE06, without phonons or spin–orbit coupling", "program": "dft", "known_error": "We have no test on such magnets, and in our tests on 44 magnetic insulators of 3d metals HSE06 missed the measured gap by 0.7 eV on average."}, "notes": ["Whether the gap is direct is judged in the zone of the magnetic cell, which is twice as large as the crystal's primitive cell and folds its bands.", "Spin–orbit coupling, which is left out, may narrow or close this gap.", "In our tests on 186 insulators with lead, it took 0.3 eV off the gap in the median, and up to 1.4.", "HSE06 with spin–orbit coupling isn't set up here for magnets.", "The remaining notes are on the crystal's structure and ground state.", "Without a U, r²SCAN+rVV10 can turn an insulating oxide or halide with moments into a metal.", "r²SCAN+rVV10 can give a metal moments that are too large, or that the real one lacks, and can choose the wrong order."], "caution": "The crystal's structure or ground state is in some doubt; see the notes after the results.", "values": {"band_gap_eV": 0.39, "gap_type": "indirect", "least_direct_gap_eV": 0.73, "band_gap_with_spin_orbit_eV": null, "sizes_of_the_largest_moments_within_atomic_spheres_μB": {"In": 0.3}}, "structure": {"cell": {"a": 7.541, "c": 22.195}, "sites": [["Tl", "3a", 0, 0, 0], ["Pb", "3a", 0, 0, 0.4882], ["In", "3a", 0, 0, 0.3011], ["In", "3a", 0, 0, 0.8106], ["Br", "9b", 0.0025, 0.3128, 0.8907], ["Br", "9b", -0.0025, 0.6171, 0.0686]], "relaxed_in": "r²SCAN+rVV10", "starting_structure": "a calculated one from the Alexandria database"}, "ground_state": {"method": "r²SCAN+rVV10", "program": "dft", "energy_above_hull_meV_per_atom": 113, "band_gap_eV": 0.0, "band_gap_with_spin_orbit_eV": 0.0, "magnetic_order": "antiferromagnetic"}, "notes_on_the_results": {"notes": ["The remaining notes are on the crystal's structure and ground state.", "In its magnetic order, a distortion strains the crystal by up to 0.8% and shifts atoms by up to 0.05 Å, which is averaged out in the structure that is given."]}, "run_times": {"this_property": ["HSE06 single point with band energies, 2 runs (20 atoms, 12 k-points, spin-polarised): 1.9 min (bands at 7 k-points) and 2.2 min (bands at 10 k-points) on 32 vCPUs (Intel Xeon)."]}}